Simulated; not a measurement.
{"formula": "Na4Sc3MoO8", "space_group": "R-3m", "property": "electric field gradients and quadrupole couplings", "method": {"name": "r²SCAN+U (U = 2.7 eV on Mo)", "program": "dft", "known_error": "In our tests on 74 crystals, none a known magnet or with a U, 83 quadrupole couplings lay typically 10% from the measured ones, but small ones can be far off, and in four salts with nearly degenerate d orbitals Fe's Mössbauer splittings were mostly 1.6 to 3 times too large."}, "notes": ["The gradients are for atoms at rest. Vzz is the tensor's principal value of largest size. A coupling is the size of eQVzz/h, for the isotope's tabulated quadrupole moment Q (Stone, IAEA, INDC(NDS)-0833, 2021). A site's number counts its element's sites in the structure's order.", "The gradients are those of the magnetic state, whose order, uneven filling of the orbitals or slight distortion can give a site a gradient or an asymmetry that the structure's symmetry forbids. Where it makes a site's atoms differ, the largest is given. An NQR line leaves out the hyperfine field of that order, which would split it.", "The remaining notes are on the crystal's structure and ground state.", "The gap in r²SCAN+U may be too narrow, but a U on Mo or W can also open a gap in a crystal that is really a metal.", "r²SCAN+U can choose the wrong magnetic order, or give one to a crystal that really has none."], "structure": {"cell": {"a": 6.319, "c": 16.183}, "sites": [["Na", "3a", 0, 0, 0], ["Na", "9e", 0.5, 0, 0], ["Sc", "9d", 0.5, 0, 0.5], ["Mo", "3b", 0, 0, 0.5], ["O", "6c", 0, 0, 0.2349], ["O", "18h", 0.1644, 0.8356, 0.0975]], "relaxed_in": "r²SCAN+U (U = 2.7 eV on Mo)", "starting_structure": "a calculated one from the Alexandria database"}, "values": {"sites": {"Na1": {"Vzz_1e21_V_per_m2": -0.72, "asymmetry": 0.0, "Vzz_axis": "along c", "isotope": "23Na", "quadrupole_coupling_size_MHz": 1.8, "highest_NQR_line_MHz": 0.899}, "Na2": {"Vzz_1e21_V_per_m2": -0.73, "asymmetry": 0.08, "Vzz_axis": "along c", "isotope": "23Na", "quadrupole_coupling_size_MHz": 1.83, "highest_NQR_line_MHz": 0.916}, "Sc": {"Vzz_1e21_V_per_m2": 2.23, "asymmetry": 0.31, "isotope": "45Sc", "quadrupole_coupling_size_MHz": 11.9, "highest_NQR_line_MHz": 2.52}, "Mo": {"Vzz_1e21_V_per_m2": 1.85, "asymmetry": 0.02, "isotope": "95Mo", "quadrupole_coupling_size_MHz": 0.983, "highest_NQR_line_MHz": 0.295}, "O1": {"Vzz_1e21_V_per_m2": -0.048, "asymmetry": 0.03, "isotope": "17O", "quadrupole_coupling_size_MHz": 0.03, "highest_NQR_line_MHz": 0.009}, "O2": {"Vzz_1e21_V_per_m2": 3.33, "asymmetry": 0.03, "isotope": "17O", "quadrupole_coupling_size_MHz": 2.06, "highest_NQR_line_MHz": 0.618}}}, "ground_state": {"method": "r²SCAN+U", "program": "dft", "energy_above_hull_meV_per_atom": 0, "magnetic_order": "antiferromagnetic"}, "run_times": {"this_property": ["r²SCAN+U single point with electric field gradients (32 atoms, 108 k-points, spin-polarised): 33 s on 16 vCPUs (Intel Xeon)."]}}